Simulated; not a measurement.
{"formula": "MgP4O6Cl10", "space_group": "P-1", "property": "band gap", "method": {"name": "HSE06, without phonons or spin–orbit coupling, but for the values that name the coupling", "program": "dft", "known_error": "In our tests on crystals other than halides to which it gave 4 to 6 eV, HSE06 missed 14 measured band gaps by 0.4 eV on average, nearly always too narrow, and 28 edges of absorption by as much, either way."}, "values": {"band_gap_eV": 5.49, "gap_type": "direct", "valence_top_at": "Γ", "conduction_bottom_at": "Γ", "least_direct_gap_eV": 5.49, "band_gap_with_spin_orbit_eV": 5.48}, "structure": {"cell": {"a": 9.792, "b": 10.677, "c": 11.229, "alpha": 110.49, "beta": 94.04, "gamma": 117.8}, "sites": [["Mg", "2i", 0.2421, 0.0161, 0.4456], ["P", "2i", 0.0163, 0.157, 0.4143], ["P", "2i", 0.0943, 0.2921, 0.8238], ["P", "2i", 0.3832, 0.7644, 0.3548], ["P", "2i", 0.4476, 0.1715, 0.2506], ["O", "2i", 0.0206, 0.8387, 0.3016], ["O", "2i", 0.142, 0.9632, 0.586], ["O", "2i", 0.169, 0.1699, 0.4626], ["O", "2i", 0.3072, 0.8549, 0.4085], ["O", "2i", 0.3216, 0.057, 0.2842], ["O", "2i", 0.4571, 0.1913, 0.5729], ["Cl", "2i", 0.0064, 0.87, 0.778], ["Cl", "2i", 0.0463, 0.254, 0.9813], ["Cl", "2i", 0.0453, 0.3711, 0.5106], ["Cl", "2i", 0.1025, 0.4913, 0.8578], ["Cl", "2i", 0.2319, 0.5372, 0.3168], ["Cl", "2i", 0.3174, 0.3408, 0.8357], ["Cl", "2i", 0.3422, 0.8119, 0.7099], ["Cl", "2i", 0.3896, 0.1156, 0.0574], ["Cl", "2i", 0.3889, 0.7478, 0.168], ["Cl", "2i", 0.4949, 0.3891, 0.3408]], "relaxed_in": "r²SCAN+rVV10", "starting_structure": "a measured one from the Crystallography Open Database"}, "ground_state": {"method": "r²SCAN+rVV10", "program": "dft", "energy_above_hull_meV_per_atom": 0, "band_gap_eV": 4.34, "magnetic_order": "none"}, "notes_on_the_results": {"notes": ["The gap with spin–orbit coupling is HSE06's, less the 0.01 eV that the coupling takes from the gap in r²SCAN on this structure."]}, "run_times": {"this_property": ["HSE06 single point with band energies (42 atoms, 8 k-points, bands at 4 k-points): 44 s on 32 vCPUs (AMD EPYC).", "r²SCAN single point (42 atoms, 12 k-points): 28 s on 4 vCPUs (Intel Xeon 6975P-C).", "r²SCAN single point (42 atoms, 48 k-points): 3 s on one H100 GPU.", "r²SCAN single point with band energies (42 atoms, 12 k-points, bands at 36 k-points): 3 s on one H100 GPU.", "r²SCAN single point with band energies (42 atoms, 12 k-points, bands at 14 k-points): 16 s on 16 vCPUs (AMD EPYC).", "r²SCAN+SOC single point with band energies (42 atoms, 12 k-points, with a search for the band edges over many further k-points): 36 s on 16 vCPUs (AMD EPYC).", "Together these used 39 vCPU-minutes and 6 s of an H100.", "Of these, the runs added for a study of the band edges with spin–orbit coupling (methods run: r²SCAN, r²SCAN+SOC) used 16 vCPU-minutes and 6 s of an H100.", "A calculation may also rest on runs that weren't added for it."]}}